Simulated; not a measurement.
{"formula": "C8H9BF5NS", "space_group": "P-1", "property": "electric field gradients and quadrupole couplings", "method": {"name": "r²SCAN+rVV10", "program": "dft", "known_error": "In our tests on 74 crystals, 83 quadrupole couplings of various elements lay typically 10% from the measured ones, and within 25% four times in five, though small ones can be far off."}, "notes": ["The gradients are for atoms at rest. Vzz is the tensor's principal value of largest size. A coupling is the size of eQVzz/h, for the isotope's tabulated quadrupole moment Q (Stone, IAEA, INDC(NDS)-0833, 2021). A site's number counts its element's sites in the structure's order.", "Our tests had no ²H, and no ¹⁴N in a molecule. Where water or a CH₃, NH₃ or NH₄ group turns, a measured coupling is an average, and can be far smaller.", "The remaining notes are on the crystal's structure and ground state.", "In a crystal of molecules, the gap in r²SCAN+rVV10 was typically 35 to 45% narrower than by G₀W₀ in our tests."], "caution": "Some of these results are doubtful; see the notes after them.", "values": {"sites": {"C1": {"Vzz_1e21_V_per_m2": -1.06, "asymmetry": 0.37}, "C2": {"Vzz_1e21_V_per_m2": 4.09, "asymmetry": 0.49}, "C3": {"Vzz_1e21_V_per_m2": 4.29, "asymmetry": 0.38}, "C4": {"Vzz_1e21_V_per_m2": 4.14, "asymmetry": 0.58}, "C5": {"Vzz_1e21_V_per_m2": 4.04, "asymmetry": 0.61}, "C6": {"Vzz_1e21_V_per_m2": 4.27, "asymmetry": 0.39}, "C7": {"Vzz_1e21_V_per_m2": 3.59, "asymmetry": 0.1}, "C8": {"Vzz_1e21_V_per_m2": 3.6, "asymmetry": 0.07}, "H1": {"Vzz_1e21_V_per_m2": 1.87, "asymmetry": 0.08, "isotope": "2H", "quadrupole_coupling_size_MHz": 0.129, "highest_NQR_line_MHz": 0.1}, "H2": {"Vzz_1e21_V_per_m2": 2.71, "asymmetry": 0.08, "isotope": "2H", "quadrupole_coupling_size_MHz": 0.187, "highest_NQR_line_MHz": 0.144}, "H3": {"Vzz_1e21_V_per_m2": 1.87, "asymmetry": 0.06, "isotope": "2H", "quadrupole_coupling_size_MHz": 0.129, "highest_NQR_line_MHz": 0.099}, "H4": {"Vzz_1e21_V_per_m2": 2.71, "asymmetry": 0.07, "isotope": "2H", "quadrupole_coupling_size_MHz": 0.188, "highest_NQR_line_MHz": 0.144}, "H5": {"Vzz_1e21_V_per_m2": 2.79, "asymmetry": 0.08, "isotope": "2H", "quadrupole_coupling_size_MHz": 0.193, "highest_NQR_line_MHz": 0.149}, "H6": {"Vzz_1e21_V_per_m2": 2.76, "asymmetry": 0.08, "isotope": "2H", "quadrupole_coupling_size_MHz": 0.191, "highest_NQR_line_MHz": 0.147}, "H7": {"Vzz_1e21_V_per_m2": 2.75, "asymmetry": 0.07, "isotope": "2H", "quadrupole_coupling_size_MHz": 0.19, "highest_NQR_line_MHz": 0.146}, "H8": {"Vzz_1e21_V_per_m2": 3.21, "asymmetry": 0.06, "isotope": "2H", "quadrupole_coupling_size_MHz": 0.222, "highest_NQR_line_MHz": 0.17}, "H9": {"Vzz_1e21_V_per_m2": 2.77, "asymmetry": 0.08, "isotope": "2H", "quadrupole_coupling_size_MHz": 0.191, "highest_NQR_line_MHz": 0.147}, "B": {"Vzz_1e21_V_per_m2": -1.9, "asymmetry": 0.66, "Vzz_axis": "at 32° to the line to its nearest atom, an H", "isotope": "11B", "quadrupole_coupling_size_MHz": 1.86, "highest_NQR_line_MHz": 0.995}, "N": {"Vzz_1e21_V_per_m2": -4.16, "asymmetry": 0.35, "isotope": "14N", "quadrupole_coupling_size_MHz": 2.06, "highest_NQR_line_MHz": 1.73}, "S": {"Vzz_1e21_V_per_m2": 23.7, "asymmetry": 0.81, "isotope": "33S", "quadrupole_coupling_size_MHz": 39.8, "highest_NQR_line_MHz": 22.0}, "F1": {"Vzz_1e21_V_per_m2": 29.0, "asymmetry": 0.13}, "F2": {"Vzz_1e21_V_per_m2": 29.1, "asymmetry": 0.11}, "F3": {"Vzz_1e21_V_per_m2": 28.5, "asymmetry": 0.14}, "F4": {"Vzz_1e21_V_per_m2": 28.5, "asymmetry": 0.16}, "F5": {"Vzz_1e21_V_per_m2": 29.1, "asymmetry": 0.13}}}, "structure": {"cell": {"a": 5.547, "b": 9.855, "c": 9.89, "alpha": 110.79, "beta": 100.8, "gamma": 94.05}, "sites": [["C", "2i", 0.0001, 0.1779, 0.255], ["C", "2i", 0.0187, 0.2748, 0.021], ["C", "2i", 0.1544, 0.6821, 0.8935], ["C", "2i", 0.1616, 0.7306, 0.7787], ["C", "2i", 0.1672, 0.1339, 0.1645], ["C", "2i", 0.178, 0.1808, 0.0488], ["C", "2i", 0.346, 0.5841, 0.332], ["C", "2i", 0.4495, 0.8321, 0.342], ["H", "2i", 0.1556, 0.2999, 0.6778], ["H", "2i", 0.1528, 0.6004, 0.3113], ["H", "2i", 0.1807, 0.4, 0.5329], ["H", "2i", 0.2609, 0.856, 0.3425], ["H", "2i", 0.3724, 0.5136, 0.3952], ["H", "2i", 0.4028, 0.5349, 0.2277], ["H", "2i", 0.4176, 0.0677, 0.6014], ["H", "2i", 0.4591, 0.7698, 0.5181], ["H", "2i", 0.5282, 0.2186, 0.7714], ["B", "2i", 0.2076, 0.293, 0.563], ["N", "2i", 0.494, 0.2718, 0.5825], ["S", "2i", -0.0034, 0.1251, 0.4072], ["F", "2i", 0.0317, 0.3238, 0.9132], ["F", "2i", 0.3125, 0.5952, 0.9237], ["F", "2i", 0.3309, 0.6859, 0.6988], ["F", "2i", 0.328, 0.0457, 0.1889], ["F", "2i", 0.3413, 0.1366, 0.9649]], "relaxed_in": "r²SCAN+rVV10", "starting_structure": "a measured one from the Crystallography Open Database"}, "ground_state": {"method": "r²SCAN+rVV10", "program": "dft", "energy_above_hull_meV_per_atom": 458, "magnetic_order": "none"}, "notes_on_the_results": {"notes": ["By Löwdin's projections, B's p orbital along the axis of Vzz holds 1.03 electrons, and the two across it 0.69 each on average. These counts move charge from anions to cations, so they compare only between sites with like neighbours, and to about 0.03 electron. In our tests such counts followed large changes of a gradient, but not always those of about 10%.", "Where the asymmetry is near 1, Vzz's sign and axis say little.", "The remaining notes are on the crystal's structure and ground state.", "Its volume ends 7% smaller than in the measured structure from which it began. The calculation leaves out thermal and zero-point expansion."]}, "run_times": {"this_property": ["r²SCAN+rVV10 single point with electric field gradients (50 atoms, 96 k-points): 30 s on 16 vCPUs (AMD EPYC).", "r²SCAN+rVV10 single point (50 atoms, 96 k-points): 35 s on 16 vCPUs (AMD EPYC).", "Together these used 17 vCPU-minutes."]}}